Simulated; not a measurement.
{"title": "On amorphous HfF₄, SnCl₄ hands one Cl to one Hf atom, and leaves with one of the surface's halogen atoms", "sort": "barrier of a ligand exchange", "process": "A model of a step in thermal atomic layer etching. Materials and reagents are varied systematically, so this pair needn't be a known or workable etch.", "equation": "F* + SnCl₄ → Cl* + SnFCl₃", "notation": "A star marks what is bound to the surface. Each gas is the one written molecule, though some would condense or form dimers, as those of Al and Ga do strongly.", "surface": "amorphous HfF₄. The reacting atom is one of the top Hf atoms, chosen for its low coordination. It starts with 6 F as neighbours, of which 2 F are terminal. Only paths that hand the ligand to that atom were searched.", "series": [{"series": "On fluorides and fluorinated surfaces, SnCl₄ hands one Cl to a metal atom, and leaves with one of the surface's halogen atoms", "what_changes": "the surface", "here": "amorphous HfF₄"}, {"series": "On surfaces of HfF₄, SnCl₄ hands one Cl to a metal atom, and leaves with one of the surface's halogen atoms", "what_changes": "the face or the site", "here": "amorphous HfF₄"}, {"series": "On amorphous HfF₄, a reagent hands one Cl to one Hf atom, and leaves with one of the surface's halogen atoms", "what_changes": "the reagent", "here": "SnCl₄"}, {"series": "On amorphous HfF₄, MCl₄ hands one Cl to one Hf atom, and leaves with one of the surface's halogen atoms", "what_changes": "the central atom M", "here": "Sn"}], "method": {"slab": "The slab is the lowest of 16 melts that were quenched within about 25 ps by the learned potential PET-MAD with D3(BJ). Both its sides were relaxed in r²SCAN+rVV10 before its lowest atoms were held. For this record DFT relaxed all but the 41 held atoms of the slab's 105 (Hf₂₁F₈₄), in a periodic cell of 11.80 by 11.80 Å at 90° (1.39 nm²) that is 27.5 Å high.", "dft": "Plane-wave PAW DFT, with a cutoff of 570 eV (around which the plane waves fade out), the Γ point alone, Gaussian smearing of 0.02 eV and a dipole correction. Each gas is one molecule in a box, at the same cutoff. Structures were converged on r²SCAN+rVV10's own forces, to 0.03 eV/Å unless a doubt says otherwise, by our optimiser, in which a learned potential only chooses the next point. Each energy is then a single point with a search for lower electronic states, magnetic ones included. The values in HSE06-D3(BJ), rev-vdW-DF2, RPBE and ωB97M-V are such single points on r²SCAN+rVV10's structures, and not those methods' own minima or saddles. RPBE has no dispersion term, so can put a state that dispersion binds, as it does a large adsorbed molecule, far too high.", "search": "Paths were searched with the potential PET-MAD (PET-MAD-S 1.6, learned from r²SCAN without spin), with D3(BJ) added. From 56 choices of reacting atoms it relaxed 224 poses with the bonds half made, tried to climb from 41 of them to saddles, and drove the bonds from 20 other starts, and found 24 paths, repeats included. The choices were of these sorts: Sn goes to a terminal F of the same Hf atom; Sn goes to a bridging F of the same Hf atom; Sn goes to a bridging F that isn't bonded to that Hf atom; Sn goes to a terminal F that isn't bonded to that Hf atom. 3 of the lowest paths were then tried in DFT. The record gives one that runs downhill from the gas if there is one, and otherwise the lowest, preferring those without side reactions. Each saddle has a negative curvature in DFT, and was followed down on both sides. A lower path, or another reaction altogether, may exist. Any barrier between the gas and the path's start wasn't searched for in DFT. Where a path's products lie above its saddle, it was ranked mostly by their energy in the potential. The potential also searched for deeper bound states, from about 30 starts in which the ligand had already passed. In r²SCAN+rVV10, none had a rise to the products over 0.1 eV above the path's largest.", "zero_point_terms": "They are harmonic, from the vibrations of 12 atoms at and around the reacting bonds, with all the others held.", "warnings": "The optimiser's points go through the program's interface for dynamics, which can warn of a trajectory's energy whenever the search jumps to an unrelated structure. A real change of electronic state at a given structure shows against its single point, and is then listed as a doubt."}, "known_errors": ["This sort missed our check against the temperatures at which chlorosilanes begin to exchange Cl for F on fluoride powders, which tests only an order. Over 14 cases, the path's highest point over the free reagent in r²SCAN+rVV10 put 16 of 22 like pairs (73%) in the measured order, where the mark was 75% and chance gives 50%. No other reagent or sort of surface was tested. Si(CH₃)₄, which doesn't react, lay above SiCl₄ on 5 of the 5 fluorides that have both values, where the mark was 5 of 6. No single step's measured barrier was found.", "A search with twice the effort and another seed led DFT to a highest saddle or a product over 0.1 eV lower in 8 of 28 repeated cases (by up to 1.19 eV), and to another sort of outcome in 3. On bare oxides alone, it found a lower one in 4 of 7. A finer k-mesh changed 14 cases' energies by 0.003 eV on average (0.4% of their mean size), and by at most 0.01.", "Molecules and crystals passed our check of the changes between like cases, against measured or tabulated enthalpies, which include the vibrations that these energies lack. r²SCAN+rVV10's mean errors, with their shares of the enthalpies' mean size, were 0.17 eV (5%) for 19 sublimations of halides, 0.10 eV (9%) for 13 gaseous dimers and adducts, 0.31 eV (33%) for 9 gas reactions that each exchange two to four F for Cl (half of it from InF₃ alone) and 0.33 eV (35%) for 4 reactions that form gaseous acetylacetonates. In the first two groups its values mostly lie above the enthalpies. On r²SCAN+rVV10's structures the four shares were 4, 8, 50 and 52% in HSE06-D3(BJ); 11, 10, 39 and 46% in rev-vdW-DF2; 43, 42, 41 and 53% in RPBE; 4, 5, 35 and 24% in ωB97M-V.", "Energies are electronic ones, extrapolated to no smearing, with no zero-point, thermal or entropy terms and no spin–orbit coupling. They hold for this slab and coverage, and the slab's size wasn't varied for this case."], "doubts": ["An amorphous surface has many unlike sites, and this is one site of one small model."], "reacting_bonds": {"site_and_mechanism": "Sn goes to a terminal F of the same Hf atom", "bonds_to_form": ["Cl108–Hf101", "Sn106–F58"], "bonds_to_break": ["Sn106–Cl108"], "bonds_free_to_break_or_stay": ["F58–Hf101"]}, "outcome": "One saddle was found on the path. The step's largest rise is from the adsorbed complex to the products apart.", "values": [{"quantity": "barrier", "definition": "The energy of the saddle less that of the adsorbed complex. The path itself starts 0.33 eV above the latter, and no barrier between those two was calculated.", "eV": {"r²SCAN+rVV10": 0.36, "HSE06-D3(BJ)": 0.31, "rev-vdW-DF2": 0.33, "RPBE": 0.04, "ωB97M-V": 0.35}, "agreement": "The slab's 4 methods with dispersion span 0.05 eV, or 14% of r²SCAN+rVV10's value.", "zero_point_term_to_add_eV": {"r²SCAN+rVV10": 0.0}}, {"quantity": "saddle's energy from the gas", "definition": "The energy of the saddle less that of the reactants apart. It's negative where the saddle lies below the gas's level.", "eV": {"r²SCAN+rVV10": -0.51, "HSE06-D3(BJ)": -0.43, "rev-vdW-DF2": -0.2, "RPBE": 0.74, "ωB97M-V": -0.5}, "agreement": "The slab's 4 methods with dispersion agree on the sign, and span 0.31 eV, or 61% of r²SCAN+rVV10's value. RPBE, without dispersion, has the opposite sign to r²SCAN+rVV10.", "zero_point_term_to_add_eV": {"r²SCAN+rVV10": 0.03}}, {"quantity": "reverse barrier", "definition": "The energy of the saddle less that of the path's end.", "eV": {"r²SCAN+rVV10": 0.0, "HSE06-D3(BJ)": 0.0, "rev-vdW-DF2": -0.01, "RPBE": -0.04, "ωB97M-V": 0.01}, "agreement": "The slab's 4 methods with dispersion lie on both sides of zero, and span 0.02 eV.", "zero_point_term_to_add_eV": {"r²SCAN+rVV10": 0.0}}, {"quantity": "largest rise", "definition": "Each method's own largest rise from one state to a later one, between the reactants and the products, among the states that it calculated. In r²SCAN+rVV10 it's from the adsorbed complex to the products apart.", "eV": {"r²SCAN+rVV10": 1.38, "HSE06-D3(BJ)": 1.28, "rev-vdW-DF2": 1.08, "RPBE": 0.78, "ωB97M-V": 1.39}, "agreement": "The slab's 4 methods with dispersion span 0.31 eV, or 22% of r²SCAN+rVV10's value.", "zero_point_term_to_add_eV": {"r²SCAN+rVV10": -0.03}}, {"quantity": "adsorption energy", "definition": "The energy of the adsorbed complex less that of the reactants apart. It's negative where the gas binds, before it reacts. Only places near the reacting sites were searched.", "eV": {"r²SCAN+rVV10": -0.87, "HSE06-D3(BJ)": -0.75, "rev-vdW-DF2": -0.53, "RPBE": 0.7, "ωB97M-V": -0.86}, "agreement": "The slab's 4 methods with dispersion agree on the sign, and span 0.34 eV, or 39% of r²SCAN+rVV10's value. RPBE, without dispersion, has the opposite sign to r²SCAN+rVV10.", "zero_point_term_to_add_eV": {"r²SCAN+rVV10": 0.03}}, {"quantity": "reaction energy", "definition": "The energy of the products apart less that of the reactants apart. It's negative where the step releases energy. The surface after was relaxed from this path's end, and may not be in its lowest form.", "eV": {"r²SCAN+rVV10": 0.51, "HSE06-D3(BJ)": 0.53, "rev-vdW-DF2": 0.55, "RPBE": 0.63, "ωB97M-V": 0.53}, "agreement": "The slab's 4 methods with dispersion agree on the sign, and span 0.04 eV, or 8% of r²SCAN+rVV10's value. RPBE, without dispersion, has the same sign as r²SCAN+rVV10.", "zero_point_term_to_add_eV": {"r²SCAN+rVV10": 0.0}}, {"quantity": "reaction energy before anything leaves", "definition": "The energy of the path's end less that of the reactants apart.", "eV": {"r²SCAN+rVV10": -0.51, "HSE06-D3(BJ)": -0.44, "rev-vdW-DF2": -0.19, "RPBE": 0.78, "ωB97M-V": -0.51}, "agreement": "The slab's 4 methods with dispersion agree on the sign, and span 0.32 eV, or 63% of r²SCAN+rVV10's value. RPBE, without dispersion, has the opposite sign to r²SCAN+rVV10.", "zero_point_term_to_add_eV": {"r²SCAN+rVV10": 0.03}}, {"quantity": "desorption energy of what leaves", "definition": "The energy of the products apart less that of the path's end. It includes the surface's relaxation afterwards, and no barrier to it was searched for.", "eV": {"r²SCAN+rVV10": 1.02, "HSE06-D3(BJ)": 0.97, "rev-vdW-DF2": 0.73, "RPBE": -0.15, "ωB97M-V": 1.04}, "agreement": "The slab's 4 methods with dispersion agree on the sign, and span 0.31 eV, or 30% of r²SCAN+rVV10's value. RPBE, without dispersion, has the opposite sign to r²SCAN+rVV10.", "zero_point_term_to_add_eV": {"r²SCAN+rVV10": -0.03}}], "rate_constants": {"about": "log₁₀ of rates in s⁻¹ over one saddle at one site, by harmonic transition-state theory. Each takes its method's energies, and r²SCAN+rVV10's quantum vibrations of the atoms that the zero-point terms cover, with those under 50 cm⁻¹ raised to that. The spread is that of the methods with dispersion. It isn't the whole error, since tunnelling, other paths, anharmonic motion and the other atoms' entropy are left out. None is given where a barrier is too low for the theory, or from a molecule that the method binds by under 3kT. They haven't been checked against measurements, and aren't rates of growth or etching.", "tables": [{"of": "From the gas over the saddle. It's for a free site and an ideal gas at 1 Torr, and holds while adsorbed molecules mostly desorb again. None is given where they would mostly fill the site. The products lie above this saddle, so the whole step can be far slower.", "rates": [{"celsius": 150, "log10_per_second": {"r²SCAN+rVV10": null, "HSE06-D3(BJ)": 4.0, "rev-vdW-DF2": 1.3, "RPBE": -10.0, "ωB97M-V": null}}, {"celsius": 250, "log10_per_second": {"r²SCAN+rVV10": 4.0, "HSE06-D3(BJ)": 3.2, "rev-vdW-DF2": 1.0, "RPBE": -8.1, "ωB97M-V": 3.9}, "spread_in_decades": 3.0}, {"celsius": 350, "log10_per_second": {"r²SCAN+rVV10": 3.3, "HSE06-D3(BJ)": 2.7, "rev-vdW-DF2": 0.8, "RPBE": -6.8, "ωB97M-V": 3.3}, "spread_in_decades": 2.5}]}, {"of": "From the adsorbed complex over the saddle. The molecule can desorb instead, so this doesn't rank gases by how readily they react. The products lie above this saddle, so the whole step can be far slower.", "rates": [{"celsius": 150, "log10_per_second": {"r²SCAN+rVV10": 7.9, "HSE06-D3(BJ)": 8.5, "rev-vdW-DF2": 8.2, "RPBE": null, "ωB97M-V": 8.0}, "spread_in_decades": 0.6}, {"celsius": 250, "log10_per_second": {"r²SCAN+rVV10": 8.7, "HSE06-D3(BJ)": 9.2, "rev-vdW-DF2": 9.0, "RPBE": null, "ωB97M-V": 8.8}, "spread_in_decades": 0.5}, {"celsius": 350, "log10_per_second": {"r²SCAN+rVV10": 9.3, "HSE06-D3(BJ)": 9.7, "rev-vdW-DF2": 9.5, "RPBE": null, "ωB97M-V": 9.4}, "spread_in_decades": 0.4}]}]}, "notes": ["The potential also found a route to the products apart with no saddle, whose top it puts at +0.5 eV, so the gas may be able to leave without crossing this one.", "The bond Sn106–F58 is already made at the path's start, so the reagent is chemically bound there, and any barrier to that bond's forming is unknown."], "states": {"about": "All of these are r²SCAN+rVV10's, unless a key names another method. An atom's number is its place in the cell, and a bonded neighbour is any atom within about 1.3 times the sum of the covalent radii, which at a saddle can be a mere contact. Energies count from the surface before the step, with any arriving gas far away. An imaginary wavenumber is from DFT's curvature along a direction that the optimiser's model gave, so its size is a lower limit. A slab's gap and edges are those of the whole thin slab at its k-points, surface states and underside included, so they aren't the material's own. Where a molecule has no bound empty level, its LUMO is a state of its box. The dipole is the whole cell's, and is positive where its positive end is on top.", "in_order": [{"state": "the surface before the step", "is": "a minimum", "lengths_Å": {"F58–Hf101": 1.88}, "bonded_neighbours_Å": {"F58": "Hf101 1.88", "Hf101": "F58 1.88, F29 1.88, F81 2.06, F43 2.08, F40 2.08, F64 2.14"}, "bader_charges_e": {"F58": -0.68, "Hf101": 2.89}, "gap_eV": {"r²SCAN+rVV10": 6.51, "HSE06-D3(BJ)": 8.09}, "band_edges_from_the_vacuum_eV": {"r²SCAN+rVV10": {"highest_filled": -10.42, "lowest_empty": -3.9}, "HSE06-D3(BJ)": {"highest_filled": -11.54, "lowest_empty": -3.45}}, "dipole_e_Å": 0.31}, {"state": "the arriving gas", "is": "a molecule of SnCl₄", "lengths_Å": {"Sn106–Cl108": 2.29}, "bonded_neighbours_Å": {"Sn106": "Cl107 2.29, Cl108 2.29, Cl109 2.30, Cl110 2.30", "Cl108": "Sn106 2.29"}, "bader_charges_e": {"Sn106": 2.08, "Cl108": -0.52}, "homo_lumo_gap_eV": {"r²SCAN+rVV10": 4.75, "HSE06-D3(BJ)": 5.72}}, {"state": "the adsorbed complex", "is": "a minimum off the path, the lowest that was found with the gas whole, which may lie at another site", "energy_eV": -0.87, "lengths_Å": {"Sn106–Cl108": 2.32, "Cl110–Hf101": 2.71, "Sn106–F36": 2.56}, "bonded_neighbours_Å": {"F36": "Hf102 1.94, Sn106 2.56", "Hf101": "F29 1.88, F58 1.91, F43 2.07, F81 2.10, F64 2.12, F40 2.22, Cl110 2.71", "Sn106": "Cl107 2.28, Cl109 2.30, Cl108 2.32, Cl110 2.37, F36 2.56", "Cl108": "Sn106 2.32", "Cl110": "Sn106 2.37, Hf101 2.71"}, "bader_charges_e": {"F36": -0.74, "Hf101": 2.87, "Sn106": 2.13, "Cl108": -0.51, "Cl110": -0.51, "sum over the atoms from the gas": 0.12}, "gap_eV": {"r²SCAN+rVV10": 4.19, "HSE06-D3(BJ)": 5.16}, "dipole_e_Å": 0.62, "other_bonds_since_the_reactants": "F36–Sn106 and Hf101–Cl110 formed"}, {"state": "the path's start", "is": "a minimum", "energy_eV": -0.54, "lengths_Å": {"Cl108–Hf101": 2.49, "Sn106–F58": 2.08, "Sn106–Cl108": 2.67, "F58–Hf101": 2.11}}, {"state": "the saddle", "is": "a saddle", "energy_eV": -0.51, "lengths_Å": {"Cl108–Hf101": 2.41, "Sn106–F58": 2.02, "Sn106–Cl108": 3.11, "F58–Hf101": 2.17}, "angles_deg": {"Sn106–Cl108–Hf101": 86, "F58–Hf101–Cl108": 75, "Cl108–Sn106–F58": 62, "Hf101–F58–Sn106": 129}, "imaginary_wavenumber_per_cm": 17, "bonded_neighbours_Å": {"F58": "Sn106 2.02, Hf101 2.17", "Hf101": "F29 1.88, F43 2.10, F81 2.12, F64 2.13, F40 2.15, F58 2.17, Cl108 2.41", "Sn106": "F58 2.02, F46 2.46, Cl109 2.28, Cl110 2.30, Cl107 2.30", "Cl108": "Hf101 2.41"}, "bader_charges_e": {"F58": -0.74, "Hf101": 2.84, "Sn106": 2.25, "Cl108": -0.62}, "gap_eV": {"r²SCAN+rVV10": 3.89, "HSE06-D3(BJ)": 4.84}, "dipole_e_Å": 0.44, "other_bonds_since_the_reactants": "F46–Sn106 formed"}, {"state": "the path's end", "is": "a minimum", "energy_eV": -0.51, "lengths_Å": {"Cl108–Hf101": 2.38, "Sn106–F58": 2.02, "Sn106–Cl108": 3.38, "F58–Hf101": 2.18}, "bonded_neighbours_Å": {"F58": "Sn106 2.02, Hf101 2.18", "Hf101": "F29 1.88, F43 2.10, F64 2.13, F81 2.14, F40 2.15, F58 2.18, Cl108 2.38", "Sn106": "F58 2.02, F46 2.36, Cl109 2.28, Cl110 2.30, Cl107 2.30", "Cl108": "Hf101 2.38"}, "bader_charges_e": {"F58": -0.75, "Hf101": 2.84, "Sn106": 2.27, "Cl108": -0.62}, "gap_eV": {"r²SCAN+rVV10": 3.87, "HSE06-D3(BJ)": 4.82}, "dipole_e_Å": 0.47, "other_bonds_since_the_reactants": "F46–Sn106 formed"}, {"state": "the surface after the step", "is": "a minimum", "lengths_Å": {"Cl108–Hf101": 2.32}, "bonded_neighbours_Å": {"Hf101": "F29 1.88, F81 2.06, F43 2.07, F40 2.08, F64 2.13, Cl108 2.32", "Cl108": "Hf101 2.32"}, "bader_charges_e": {"Hf101": 2.8, "Cl108": -0.6}, "gap_eV": {"r²SCAN+rVV10": 5.25, "HSE06-D3(BJ)": 6.4}, "band_edges_from_the_vacuum_eV": {"r²SCAN+rVV10": {"highest_filled": -9.14, "lowest_empty": -3.89}, "HSE06-D3(BJ)": {"highest_filled": -9.82, "lowest_empty": -3.43}}, "dipole_e_Å": 0.32}, {"state": "the leaving gas", "is": "a molecule of SnCl₃F", "lengths_Å": {"Sn106–F58": 1.9}, "bonded_neighbours_Å": {"F58": "Sn106 1.90", "Sn106": "F58 1.90, Cl110 2.29, Cl107 2.29, Cl109 2.29"}, "bader_charges_e": {"F58": -0.69, "Sn106": 2.24}, "homo_lumo_gap_eV": {"r²SCAN+rVV10": 4.89, "HSE06-D3(BJ)": 5.87}}]}, "structures": {"about": "Positions in Å of the reacting groups and the atoms that hold them, with the vacuum along +z. The minima and saddles are r²SCAN+rVV10's. The slab is periodic in its plane, so two bonded atoms may be printed a cell apart.", "the path's start": "F29 11.54 6.35 16.31; F40 10.19 8.59 15.65; F43 10.89 7.29 13.73; F46 7.15 2.55 16.50; F58 9.33 4.70 16.30; F64 8.46 6.88 13.88; F81 10.49 4.89 14.13; Hf101 9.92 6.50 15.36; Sn106 8.64 4.71 18.26; Cl107 9.48 2.58 18.52; Cl108 8.18 7.05 17.06; Cl109 6.42 4.64 18.78; Cl110 10.05 5.89 19.65", "the saddle": "F29 11.52 6.28 16.29; F40 10.19 8.57 15.67; F43 10.90 7.29 13.75; F46 7.25 2.82 16.35; F58 9.33 4.51 16.14; F64 8.47 6.89 13.86; F81 10.50 4.90 14.09; Hf101 9.89 6.46 15.39; Sn106 8.70 3.97 17.98; Cl107 9.52 1.81 17.99; Cl108 8.18 6.88 17.03; Cl109 6.64 4.24 18.91; Cl110 10.27 5.08 19.23", "the path's end": "F29 11.50 6.25 16.31; F40 10.23 8.58 15.68; F43 10.91 7.29 13.76; F46 7.27 2.76 16.38; F58 9.24 4.51 16.11; F64 8.48 6.88 13.84; F81 10.50 4.90 14.10; Hf101 9.87 6.47 15.40; Sn106 8.74 3.77 17.92; Cl107 9.60 1.63 17.84; Cl108 8.19 6.97 17.01; Cl109 6.74 4.15 18.94; Cl110 10.34 4.91 19.11"}, "run_times": ["search for a molecule's low forms with the learned potential OrbMol-v2, 2 runs (5 atoms): 13 to 14 s each on 8 vCPUs (AMD EPYC).", "search for the step's paths with the learned potential PET-MAD and D3(BJ) (110 atoms): 6,837 s on 16 vCPUs (AMD EPYC).", "r²SCAN+rVV10 relaxation, with the learned potential PET-MAD choosing the steps, 11 runs (105 to 110 atoms): 44 to 180 s each on 16 vCPUs (AMD EPYC, Intel Xeon).", "r²SCAN+rVV10 single point, with a search for lower electronic states, 14 runs (105 to 110 atoms): 84 to 427 s each on 16 vCPUs (AMD EPYC, AMD EPYC 9755, Intel Xeon, Intel Xeon 6975P-C, Intel Xeon Platinum 8488C).", "r²SCAN+rVV10 relaxation of a molecule in the DFT code, with the learned potential PET-MAD choosing the steps, 3 runs (5 atoms): 15 to 29 s each on 8 vCPUs (AMD EPYC).", "r²SCAN+rVV10 single point of a molecule in the DFT code, with a search for lower electronic states, 5 runs (5 atoms): 20 to 41 s each on 8 vCPUs (AMD EPYC).", "r²SCAN+rVV10 search for saddles and their ends in the DFT code, with the learned potential PET-MAD choosing the steps (110 atoms): 1,924 s on 16 vCPUs (AMD EPYC).", "rev-vdW-DF2 single point of a molecule in the DFT code, with a search for lower electronic states, 4 runs (5 atoms): 17 to 23 s each on 8 vCPUs (AMD EPYC).", "RPBE single point of a molecule in the DFT code, with a search for lower electronic states, 4 runs (5 atoms): 9 to 12 s each on 8 vCPUs (AMD EPYC).", "HSE06-D3(BJ) single point of a molecule in the DFT code, with a search for lower electronic states, 2 runs (5 atoms): 20 to 23 s each on 8 vCPUs (AMD EPYC).", "ωB97M-V single point of a molecule in the DFT code, with a search for lower electronic states, 2 runs (5 atoms): 51 to 58 s each on 8 vCPUs (AMD EPYC).", "rev-vdW-DF2 single point, with a search for lower electronic states, 3 runs (105 atoms): 50 to 75 s each on 16 vCPUs (AMD EPYC).", "RPBE single point, with a search for lower electronic states, 3 runs (105 atoms): 32 to 46 s each on 16 vCPUs (AMD EPYC).", "HSE06-D3(BJ) single point, with a search for lower electronic states, 3 runs (105 atoms): 19 to 21 s each on one H200.", "ωB97M-V single point, with a search for lower electronic states, 3 runs (105 atoms): 39 to 47 s each on one H200.", "rev-vdW-DF2 single points on 4 structures in the DFT code, with a search for lower electronic states (110 atoms): 539 s on 16 vCPUs (Intel Xeon).", "RPBE single points on 4 structures in the DFT code, with a search for lower electronic states (110 atoms): 252 s on 16 vCPUs (Intel Xeon).", "HSE06-D3(BJ) single points on 4 structures in the DFT code, with a search for lower electronic states (110 atoms): 72 s on one H100.", "ωB97M-V single points on 4 structures in the DFT code, with a search for lower electronic states (110 atoms): 219 s on one H100.", "r²SCAN+rVV10 force constants by finite differences in the DFT code, 5 runs (105 to 110 atoms): 620 to 2,031 s each on 16 vCPUs (AMD EPYC, Intel Xeon).", "r²SCAN+rVV10 force constants by finite differences in the DFT code, 2 runs (5 atoms): 98 to 118 s each on 8 vCPUs (AMD EPYC).", "search for bound states with the learned potential PET-MAD and D3(BJ) (110 atoms): 449 s on 16 vCPUs (AMD EPYC).", "search for low forms with the learned potential PET-MAD and D3(BJ) (105 atoms): 1,196 s on 16 vCPUs (AMD EPYC).", "r²SCAN+rVV10 relaxation of a molecule in the DFT code, with the learned potential OrbMol-v2 choosing the steps, 2 runs (5 atoms): 16 to 20 s each on 16 vCPUs (AMD EPYC).", "HSE06-D3(BJ) single point of a molecule in the DFT code, with a search for lower electronic states, 2 runs (5 atoms): 8 to 11 s each on one H200.", "ωB97M-V single point of a molecule in the DFT code, with a search for lower electronic states, 2 runs (5 atoms): 11 to 16 s each on one H200."]}